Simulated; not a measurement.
{"formula": "LaTi2Zn9", "space_group": "R-3m", "property": "magnetic moments under pressure", "method": {"name": "r²SCAN, from cells of slightly less and more volume with the shape and atoms relaxed, at 0 K", "program": "dft", "known_error": "In our tests of r²SCAN on three strongly magnetic metals, the net moment's fall with pressure was within 12% of the measured one in two of them, but three times too small in YFe₂, and in 29 crystals whose d ln m/d ln V was 1 or more, another meta-GGA found no magnetic order in half, and typically differed by a factor of two in the rest."}, "notes": ["The remaining notes are on the crystal's structure and ground state.", "r²SCAN can give a metal moments that are too large, or that the real one lacks, and can choose the wrong order."], "caution": "The crystal's structure or ground state is in some doubt; see the notes after the results.", "structure": {"cell": {"a": 5.19, "c": 25.029}, "sites": [["La", "3a", 0, 0, 0], ["Ti", "6c", 0, 0, 0.1482], ["Zn", "3b", 0, 0, 0.5], ["Zn", "6c", 0, 0, 0.3352], ["Zn", "18h", 0.1629, 0.8371, 0.2459]], "relaxed_in": "r²SCAN", "starting_structure": "a guess, made by putting other elements into a known structure and scaling its cell"}, "values": {"log_moment_slope_with_log_volume": 0.6, "hydrostatic_bulk_modulus_GPa": 96.6}, "ground_state": {"method": "r²SCAN", "program": "dft", "energy_above_hull_meV_per_atom": 31, "magnetic_order": "antiferromagnetic", "kind_of_order_is_decided_in_this_method": false}, "notes_on_the_results": {"notes": ["With 2% less and more volume (steps of 0.02 in ln V), and the shape and atoms relaxed, in the same magnetic order, the pressure changes by +2.02 and −1.84 GPa, which is a bulk modulus of 96.6 GPa. Each 1% of volume changes a by 0.34% and c by 0.31%.", "The integral of the spin density's size, which is 0.28 μB per atom, changes by −1.19% when squeezed and by +1.22% when stretched, so d ln m/d ln V is 0.60.", "The remaining notes are on the crystal's structure and ground state.", "The magnetic order is undecided, since the lowest states are too close to rank with confidence."]}, "run_times": {"this_property": ["r²SCAN relaxation in a fixed cell, 5 runs (24 atoms, 256 k-points, spin-polarised): from 45 s (2 steps) to 66 s (3 steps) on 16 vCPUs (Intel Xeon), summing to 4.8 min."]}}